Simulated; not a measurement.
{"formula": "CaMg2Ga6", "space_group": "Immm", "property": "optical response and colour of a metal", "method": {"name": "r²SCAN", "program": "dft", "known_error": "In our tests on 21 metals, its reflectance near 633 nm missed the measured one by 4 percentage points in the median, but by 19 to 28 in copper, TiN and AuAl₂, and in an earlier test by 38 in VN."}, "notes": ["The spectrum is that of independent particles, without local fields or spin–orbit coupling. The free electrons' damping isn't calculated, but taken as 0.1 eV. The transitions between bands are smeared by 0.1 eV, and their lifetimes, which would smooth peaks and dips, are left out.", "A reflectance is a flat surface's at normal incidence, and the colour is that of its mirror reflection in daylight. They and ε are means over polarisations. The film is free-standing and has that mean ε, and the sunlight is AM1.5G. The sphere is far smaller than the wavelength, and a value for a range is a mean over photon energy.", "The lowest plasmon is taken as the first energy at which ε₁ rises through zero with an ε₂ under 2, or under 5 if that zero is sharp. The strongest peak of energy loss can lie far higher. Over 8 eV ε₁ often grazes zero, so the plasmon can be many eV wide, and another zero could have counted. Its energy hasn't been tested against measurement."], "values": {"unscreened_plasma_energy_of_free_electrons_eV": 4.5, "least_unscreened_plasma_energy_over_polarisations_eV": 3.08, "polarisation_of_plasmon_and_onset": "along a", "lowest_plasmon_eV": 13.35, "interband_onset_eV": null, "reflectance_percent": {"450 nm": 63, "550 nm": 62, "633 nm": 60, "650 nm": 60}, "permittivity_at_633_nm": {"ε1": 5.1, "ε2": 40}, "interband_ε2": {"0.5 eV": 36, "0.75 eV": 22, "1 eV": 13, "1.25 eV": 13, "1.5 eV": 25, "2 eV": 39, "3 eV": 22, "5 eV": 4.7}, "colour_CIELAB": {"L*": 83, "a*": -1, "b*": -2, "C*": 2}, "sunlight_absorbed_by_an_opaque_piece_percent": 40, "daylight_through_a_10_nm_film_percent": 12, "width_of_hyperbolic_range_eV": 0.15, "absorption_of_a_small_sphere_in_water_um2_per_um3": {"400 to 700 nm": 8.7, "700 to 1350 nm": 4.5}, "mean_interband_ε2_from_800_to_2500_nm": 20}, "structure": {"cell": {"a": 4.117, "b": 7.174, "c": 12.222}, "sites": [["Ca", "2a", 0, 0, 0], ["Mg", "4j", 0.5, 0, 0.3797], ["Ga", "4h", 0, 0.1756, 0.5], ["Ga", "8l", 0, 0.3111, 0.3096]], "relaxed_in": "r²SCAN", "starting_structure": "a calculated one from the Alexandria database"}, "ground_state": {"method": "r²SCAN", "program": "dft", "energy_above_hull_meV_per_atom": 28, "magnetic_order": "none"}, "notes_on_the_results": {"notes": ["The free electrons' plasma energy is 4.50 eV (5.7 along a, 3.1 along b and 4.3 along c). The plasmon is given for light polarised along a, where the crystal conducts best. That polarisation's ε₁ first rises through zero at 1.32 eV, but with an ε₂ of 10 that is too damped to count as a plasmon. The lowest zero that is sharp, or has little loss, is the plasmon at 13.35 eV.", "Up to 8 eV, the mean ε₂ of the transitions between bands has a local peak of 41 at 1.9 eV. For light polarised along a, the ε₂ of the transitions between bands is already over 1 at 0.3 eV, the lowest energy that is looked at, so no onset is given. A clear window, in which it stays under 1 just above the plasmon, is looked for only where the plasmon lies under 5 eV.", "At 633 nm, by axis, ε is 5.2 + 16i along a, 6.3 + 48i along b and 3.8 + 56i along c. Depending on the polarisation, it reflects 46% along a, 65% along b and 68% along c, a contrast of 22 points.", "Between 0.5 and 5 eV, a small sphere of it in water absorbs with its most prominent peak at 1.24 eV, where its cross-section for each volume is 6.0 μm² per μm³ and ε is −3.7 + 9.7i for the polarisation that absorbs most. By 5 eV that cross-section has risen further, to 73. The sphere's plasmon needs ε₁ near −3.5 and a small ε₂.", "From 0.97 eV to 1.12 eV the crystal is hyperbolic: ε₁ is negative for one polarisation and positive for another, and in both larger in size than ε₂. The loss matters least at 1.04 eV, where ε is −16 + 11i along a, 19 + 14i along b and 3.7 + 18i along c. Its lower end is set by the positive ε₁, and just beyond it ε is 15 + 15i along b. Its upper end is set by the negative ε₁, and just beyond it ε is −9.8 + 10i along a."]}, "run_times": {"this_property": ["r²SCAN single point with independent-particle optics (9 atoms, 324 k-points, 162-point k-mesh for the optics, 113 bands, k·p interpolation between the k-points): 56 s on 4 vCPUs (AMD EPYC)."]}}